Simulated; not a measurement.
{"series": "Guests in place of Ta at the (11-21) twin boundary of TaN (WC type)", "what_changes": "the guest", "about": "These values are gathered from the members' own records, and the series may have further members that aren't given here. A pair of members is compared in the methods that have both. The methods disagree on it if two put it in opposite orders, each by more than any stated margin, and it's otherwise too close to tell if one is within that margin. Signs are counted likewise. A percentage is null where the mean size is within the margin. Agreement between methods doesn't show that they're right.", "quantities": [{"quantity": "segregation energy, in eV: the guest's lowest form at the boundary less its lowest in the bulk, so negative where it's bound", "methods_and_checks": [{"for": ["Al in place of Ta"], "about": "r²SCAN relaxations, from a learned potential's search, with the other methods as single points on those structures, scaled to their own lattices. They're at 0 K, with one guest in a small periodic cell. A guest is kept to its named sort of site, in the bulk too, though it may prefer another. In our tests on 6 cases in conducting compounds, twice the area moved the lowest segregation energy by 0.03 eV on average (3% of the mean size, and at most 0.05 eV), and the change in the work of separation by 0.02 eV on average (2% of the mean size, and at most 0.03 eV). Harder searches on other potentials found a form over 0.05 eV lower, in the bulk or at the boundary, in 1 of 20 random cases, and on the faces in 1 of 20. The wider cells were of NiAl, RuAl and TiN, the searches were in those, ZrN and TaN, and neither had a silicide or an antisite. The perfect crystal's energy, from which a segregation energy counts, is corrected to a cell of 432 sites, by r²SCAN's change there, in every method. Too few measurements could be compared to pass or fail our segregation energies in conducting compounds. Against the only one, a loosely measured free energy in NiAl, r²SCAN bound the guest too strongly, by 438% of the measured size."}, {"for": ["Si in place of Ta", "Cu in place of Ta"], "about": "r²SCAN relaxations, from a learned potential's search, with the other methods as single points on those structures, scaled to their own lattices. They're at 0 K, with one guest in a small periodic cell. A guest is kept to its named sort of site, in the bulk too, though it may prefer another. In our tests on 6 cases in conducting compounds, twice the area moved the lowest segregation energy by 0.03 eV on average (3% of the mean size, and at most 0.05 eV), and the change in the work of separation by 0.02 eV on average (2% of the mean size, and at most 0.03 eV). Harder searches on other potentials found a form over 0.05 eV lower, in the bulk or at the boundary, in 1 of 20 random cases, and on the faces in 1 of 20. The wider cells were of NiAl, RuAl and TiN, the searches were in those, ZrN and TaN, and neither had a silicide or an antisite. Too few measurements could be compared to pass or fail our segregation energies in conducting compounds. Against the only one, a loosely measured free energy in NiAl, r²SCAN bound the guest too strongly, by 438% of the measured size."}], "members": [{"member": "Al in place of Ta", "r²SCAN": -1.43, "PBEsol": -1.37, "RPBE": -1.31}, {"member": "Si in place of Ta", "r²SCAN": -2.87, "PBEsol": -2.55, "RPBE": -2.57}, {"member": "Cu in place of Ta", "r²SCAN": -1.5, "PBEsol": -1.46, "RPBE": -1.4}], "agreement": {"margin": 0.05, "all methods": {"on_each_member's_sign": {"agree": 3, "disagree": 0}, "on_each_pair's_order": {"agree": 3, "disagree": 0}}, "PBEsol against r²SCAN": {"on_each_member's_sign": {"agree": 3, "disagree": 0}, "on_each_pair's_order": {"agree": 3, "disagree": 0}, "mean_difference": 0.14, "mean_absolute_difference_as_percent_of_the_mean_size": 7.2, "mean_absolute_difference_in_changes_between_members_as_percent_of_their_mean_size": 19.4}, "RPBE against r²SCAN": {"on_each_member's_sign": {"agree": 3, "disagree": 0}, "on_each_pair's_order": {"agree": 3, "disagree": 0}, "mean_difference": 0.173, "mean_absolute_difference_as_percent_of_the_mean_size": 9.0, "mean_absolute_difference_in_changes_between_members_as_percent_of_their_mean_size": 13.9}}}, {"quantity": "change in the ideal work of separation, in eV for each guest, when the boundary is parted into two free faces, with the guest in its lowest form on or just under either face", "methods_and_checks": ["r²SCAN relaxations, from a learned potential's search, with the other methods as single points on those structures, scaled to their own lattices. They're at 0 K, with one guest in a small periodic cell. A guest is kept to its named sort of site, in the bulk too, though it may prefer another. In our tests on 6 cases in conducting compounds, twice the area moved the lowest segregation energy by 0.03 eV on average (3% of the mean size, and at most 0.05 eV), and the change in the work of separation by 0.02 eV on average (2% of the mean size, and at most 0.03 eV). Harder searches on other potentials found a form over 0.05 eV lower, in the bulk or at the boundary, in 1 of 20 random cases, and on the faces in 1 of 20. The wider cells were of NiAl, RuAl and TiN, the searches were in those, ZrN and TaN, and neither had a silicide or an antisite. Too few measurements could be compared to pass or fail our changes to cohesion in conducting compounds. r²SCAN had the right sign for 0 of 2 guests that mechanical tests find to strengthen NiAl's boundaries, or for 2 of 2 with the guest left where the cut finds it. No other compound was checked."], "members": [{"member": "Al in place of Ta", "note": "In r²SCAN, on the faces, the cell without the guest is magnetic, which may be an artefact. ", "r²SCAN": -2.41, "PBEsol": -2.19, "RPBE": -2.23}, {"member": "Si in place of Ta", "note": "In r²SCAN, on the faces, the cell without the guest is magnetic, which may be an artefact. ", "r²SCAN": -2.64, "PBEsol": -2.4, "RPBE": -2.46}, {"member": "Cu in place of Ta", "note": "In r²SCAN, on the faces, the cell without the guest is magnetic, which may be an artefact. ", "r²SCAN": -3.14, "PBEsol": -2.96, "RPBE": -3.05}], "agreement": {"margin": 0.05, "all methods": {"on_each_member's_sign": {"agree": 3, "disagree": 0}, "on_each_pair's_order": {"agree": 3, "disagree": 0}}, "PBEsol against r²SCAN": {"on_each_member's_sign": {"agree": 3, "disagree": 0}, "on_each_pair's_order": {"agree": 3, "disagree": 0}, "mean_difference": 0.213, "mean_absolute_difference_as_percent_of_the_mean_size": 7.8, "mean_absolute_difference_in_changes_between_members_as_percent_of_their_mean_size": 8.2}, "RPBE against r²SCAN": {"on_each_member's_sign": {"agree": 3, "disagree": 0}, "on_each_pair's_order": {"agree": 3, "disagree": 0}, "mean_difference": 0.15, "mean_absolute_difference_as_percent_of_the_mean_size": 5.5, "mean_absolute_difference_in_changes_between_members_as_percent_of_their_mean_size": 12.3}}}]}